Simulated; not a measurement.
{"formula": "LaNi3AuGa", "space_group": "P2/m", "property": "relaxed structure and formation energy", "method": {"name": "r²SCAN", "program": "our DFT code", "known_error": "On alloys and other crystals with few anions or none in our tests, it missed measured formation enthalpies by 0.05 eV per atom and volumes by 1.5% on average. Its competing phases and elements may have used any of our builds. Put on one zero, their energies agreed within 0.13 meV per atom in nine of ten, but about one magnetic run in fifty ended in another state."}, "notes": ["A learned potential took the relaxation's first steps, and DFT finished it. No distortion of lower symmetry was looked for, except any that an order of spins or orbitals brings, so the crystal may be unstable against one.", "The values with spin–orbit coupling rest on a further run, with no atom moved. All the others leave it out. In our tests on six compounds, our DFT code and VASP differed by 0.01 eV per atom on average in the coupling's effect on the formation energy.", "The hull is built from a list of measured and predicted phases of these elements, in the same method. Most of those were relaxed by a learned potential and then loosely by DFT, which in a few left the potential's cell as it was.", "In our tests the cohesive energies of 22 transition metals missed by 0.4 eV per atom on average, and a compound carries its elements' errors in proportion.", "The states at the Fermi level are averaged over about 0.1 eV.", "A label such as Ni1 counts that element's sites, in the structure's order.", "The formation energy is relative to double hcp La, ferromagnetic fcc Ni, fcc Au and α-Ga.", "Our list of phases has no other structure of this formula, so none was compared."], "values": {"formation_energy_eV_per_atom": -0.475, "energy_above_hull_meV_per_atom": 34, "cohesive_energy_eV_per_atom": 4.5, "band_gap_eV": 0.0, "states_at_fermi_level_per_eV_per_atom": 0.6, "unenhanced_sommerfeld_coefficient_mJ_per_K2_per_mol_of_atoms": 1.42, "density_g_per_cm3": 10.05, "volume_Å3_per_atom": 16.02, "magnetic_order": "none", "formation_energy_with_spin_orbit_eV_per_atom": -0.486, "band_gap_with_spin_orbit_eV": 0.0, "states_at_fermi_level_with_spin_orbit_per_eV_per_atom": 0.62, "dimensions_of_bonding": 3, "is_polar": false, "nearest_neighbours_Å": {"Ni–Ni": 2.45, "Ni–Ga": 2.46, "Ni–Au": 2.66, "La–Ni": 2.9}, "neighbours": {"La": "10 Ni (2 at 2.90, 4 at 3.08 and 4 at 3.36 Å), 4 Au at 3.22 Å and 4 Ga at 3.36 Å", "Ni1": "4 Ni at 2.45 Å, 2 Ga at 2.49 Å, 2 Au at 2.66 Å and 4 La at 3.36 Å [icosahedron]", "Ni2": "4 Ni (2 at 2.45, 1 at 2.70 and 1 at 2.74 Å), 2 Ga at 2.46 Å, 2 Au at 2.74 Å and 3 La (1 at 2.90 and 2 at 3.08 Å)", "Au": "6 Ni (2 at 2.66 and 4 at 2.74 Å), 2 Ga at 2.67 Å and 4 La at 3.22 Å", "Ga": "6 Ni (4 at 2.46 and 2 at 2.49 Å), 2 Au at 2.67 Å and 4 La at 3.36 Å [icosahedron]"}, "lowest_mixture_of_other_formulas": [{"formula": "LaNi4Ga", "space_group": "Cmmm", "share_of_atoms": 0.429, "formation_energy_eV_per_atom": -0.408, "structure_is_by_analogy": true}, {"formula": "Ni3Ga", "space_group": "Pm-3m", "share_of_atoms": 0.286, "formation_energy_eV_per_atom": -0.278, "structure_is_from": "the Materials Project"}, {"formula": "LaAu2", "space_group": "Imma", "share_of_atoms": 0.143, "formation_energy_eV_per_atom": -0.883, "structure_is_from": "the Materials Project"}, {"formula": "La2Au3Ga", "space_group": "Pmm2", "share_of_atoms": 0.143, "formation_energy_eV_per_atom": -0.895, "structure_is_from": "Alexandria"}], "energy_above_that_mixture_meV_per_atom": 34}, "structure": {"cell": {"a": 4.984, "b": 4.09, "c": 5.324, "beta": 117.64}, "sites": [["La", "1a", 0, 0, 0], ["Ni", "1h", 0.5, 0.5, 0.5], ["Ni", "2m", 0.3093, 0, 0.6148], ["Au", "1e", 0.5, 0.5, 0], ["Ga", "1f", 0, 0.5, 0.5]], "relaxed_in": "r²SCAN", "before_relaxation": {"source": "a calculated one, made by putting other elements into a structure from the Materials Project or the Crystallography Open Database and relaxing it with the learned potential PET-OMat", "space_group": "P2/m", "cell": {"a": 5.02, "b": 4.11, "c": 5.367, "beta": 117.68}, "sites": [["La", "1a", 0, 0, 0], ["Ni", "1h", 0.5, 0.5, 0.5], ["Ni", "2m", 0.3153, 0, 0.6222], ["Au", "1e", 0.5, 0.5, 0], ["Ga", "1f", 0, 0.5, 0.5]]}}, "notes_on_the_results": {"notes": ["No lower state came from starting with parallel or opposed spins."]}, "run_times": {"relaxation_and_ground_state": ["The learned potential PET-OMat, first guess at the structure, which DFT may not use (6 atoms): 10 s on 4 vCPUs (Intel Xeon).", "Our DFT code, r²SCAN single point, 11 runs: from 6 s (6 atoms, 336 k-points, light settings) to 2.2 min (12 atoms, 168 k-points, spin-polarised, light settings) on 4 vCPUs, summing to 5.2 min.", "Our DFT code, r²SCAN relaxation, 2 runs (6 atoms): 18 s (360 k-points, 5 steps) and 76 s (864 k-points, 4 steps) on 4 vCPUs (Intel Xeon).", "Our DFT code, r²SCAN single point with band energies (6 atoms, 504 k-points, bands at 617 k-points): 34 s on 4 vCPUs (Intel Xeon 6975P-C).", "Our DFT code, r²SCAN single point with density of states (6 atoms, 216 k-points, 1,728-point k-mesh for the density of states): 15 s on 4 vCPUs (Intel Xeon Platinum 8375C).", "Our DFT code, r²SCAN+SOC single point with density of states (6 atoms, 216 k-points, 1,728-point k-mesh for the density of states): 4 s on one H100 GPU.", "Together these used 31 vCPU-minutes and 4 s of an H100."]}}